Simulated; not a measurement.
{"formula": "Cu2MgSnSe4", "space_group": "I-42m", "property": "piezoelectric response", "method": {"name": "r²SCAN, from the Berry phases and stresses of strained cells, the Born charges and the vibrations at Γ, at 0 K", "program": "dft", "known_error": "In our tests of r²SCAN on three crystals like wurtzite, d₃₃ was 2 to 20% from the measured one, and a soft crystal's coefficients, or those whose electrons' and atoms' parts largely cancel, can be much further off."}, "notes": ["The coefficients are the independent ones of one domain, in Voigt's notation, with x along a and y in the plane of a and b. e is for a held strain, and d for a free crystal. Both change sign in the inverted crystal.", "The values leave out spin–orbit coupling.", "The remaining notes are on the crystal's structure and ground state.", "r²SCAN puts Cu's and Ag's filled d levels too high, so such a compound's gap is typically 0.6 to 1.1 eV too narrow, and can close."], "caution": "Some of these results are doubtful; see the notes after them.", "structure": {"cell": {"a": 5.799, "c": 11.425}, "sites": [["Cu", "4d", 0, 0.5, 0.25], ["Mg", "2a", 0, 0, 0], ["Sn", "2b", 0, 0, 0.5], ["Se", "8i", 0.2505, 0.2505, 0.1373]], "relaxed_in": "r²SCAN", "starting_structure": "a calculated one from the Open Quantum Materials Database"}, "values": {"largest_longitudinal_e_C_per_m2": null, "largest_longitudinal_d_pC_per_N": null, "largest_shear_d_pC_per_N": null, "size_of_hydrostatic_d_pC_per_N": null, "largest_longitudinal_g_mV_m_per_N": null, "largest_thickness_coupling_k2_percent": null, "largest_shear_thickness_coupling_k2_percent": null, "largest_clamped_film_e31f_C_per_m2": null, "largest_harvesting_figure_GPa": null, "e_C_per_m2": null, "d_pC_per_N": null}, "ground_state": {"method": "r²SCAN", "program": "dft", "energy_above_hull_meV_per_atom": 20, "magnetic_order": "none"}, "notes_on_the_results": {"notes": ["The numbers that follow are only as calculated, and are too unsure to count as results. In r²SCAN the least direct gap is only 0.22 eV, under our limit of 0.3 eV, below which the response to a field may not be converged.", "Piezoelectric stress coefficients, with x along a and y in the plane of a and b: e₁₄ = 0.14 and e₃₆ = 0.06 C/m². Strain coefficients, for a free crystal, as calculated but too unsure to count: d₁₄ = 4.7 and d₃₆ = 1.8 pC/N.", "Elastic constants, with the atoms free and no field: C₁₁ = 76.9, C₁₂ = 52.4, C₁₃ = 50.0, C₃₃ = 78.0, C₄₄ = 30.4 and C₆₆ = 33.6 GPa.", "The longitudinal e is largest in size along (x, y, z) = (0.58, 0.58, 0.58), at +0.13 C/m². Of that, −0.63 comes from the electrons with the atoms held, and +0.76 from the atoms' shifts.", "A plate's most nearly longitudinal thickness vibration has a coupling k² of up to 0.1%, with the plate's normal along (x, y, z) = (0.58, 0.58, 0.57). Along it, the static permittivity with the cell held is 13.1, and the stiffness against stretching is 102 GPa. A shear thickness vibration's k² is up to 0.6%, with the normal along the lattice's [110]. Its motion is along (x, y, z) = (0.00, 0.00, 1.00), with an e of 0.14 C/m² in size and a stiffness at zero field of 30.4 GPa. The static permittivity along that normal is 12.9.", "In a film that its substrate holds in the plane, the transverse coefficient e₃₁,f, which is the charge on its faces for a stretch in the plane, is up to 0.14 C/m² in size, with the film's normal along a. With that normal, e₃₁,f is −0.14 C/m² for a stretch along (x, y, z) = (0.00, 0.71, −0.71), against +0.14 for one across that. Of the −0.14, +0.56 comes from the electrons with the atoms held, and −0.70 from the atoms' shifts. The harvesting figure e₃₁,f²/ε is up to 0.18 GPa, with the normal along a, where the film's relative permittivity is 12.9.", "In size, the largest longitudinal d is 2.1 pC/N, along (x, y, z) = (0.58, 0.58, 0.58). The largest voltage coefficient g of a plate with electrodes on its faces, which is d over the free crystal's permittivity, both along its normal, is 18.4 mV m/N, along (x, y, z) = (0.58, 0.58, 0.57). The largest shear coefficient of any cut is 4.7 pC/N in size, with the field along a, and the shear in the plane normal to the field. The crystal isn't polar, so an equal pressure on all sides gives no polarisation.", "The electrons' and the atoms' parts largely cancel, so e and the figures that follow from it are rough.", "A run warned that its k-mesh is coarse for the Berry phase, since the states at two neighbouring points overlap by only 0.80. So e and the figures that follow from it may be off, by an amount that we haven't tested."]}, "run_times": {"this_property": ["r²SCAN DFPT Γ-point phonons, permittivity and Born charges with their ground state (8 atoms, 200 k-points, 10×10×10 k-mesh for the density and further k-points of its own for the field's response): 2.3 min on 16 vCPUs (AMD EPYC).", "r²SCAN single point with Berry-phase polarisation, 3 runs (8 atoms, 8×8×8 k-mesh): 29 to 46 s each on 4 vCPUs (AMD EPYC), summing to 2.0 min.", "r²SCAN single point with Berry-phase polarisation, 2 runs (8 atoms, 8×8×8 k-mesh): 19 to 21 s each on 16 vCPUs (AMD EPYC).", "Together these used 56 vCPU-minutes."]}}